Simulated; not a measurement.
{"formula": "Ba2MgPuO6", "space_group": "Fm-3m", "property": "refractive index and optical absorption", "method": {"name": "r²SCAN by independent particles, moved to HSE06's gap, without excitons, local fields, phonons or spin–orbit coupling", "program": "dft", "known_error": "We have no test on magnets, and in our tests on 54 other crystals with direct gaps over 1.2 eV, it missed the refractive index measured below the gap by 3% on average."}, "notes": ["Spin–orbit coupling, which is left out, splits a partly filled f shell, and may change the gap and this spectrum markedly.", "The onsets share the error of HSE06's gap. We have no test on such magnets, and in our tests on four magnetic dioxides of actinides HSE06 missed the measured gap by 0.3 eV on average.", "The remaining notes are on the crystal's structure and ground state.", "A partly filled 5f shell has several states in r²SCAN, and a calculation can end in one that is up to 0.1 eV per atom above the lowest, with another gap and another ranking of the magnetic orders.", "r²SCAN puts the filled 5f levels of plutonium too high and the empty ones too low, so the real gap may be much wider than r²SCAN's, as it was by 1.5 to 2 eV in our tests of three dioxides.", "With spin–orbit coupling a gap in r²SCAN is usually too narrow, so it needn't be nearer the real one than the gap without.", "r²SCAN can choose the wrong magnetic order, or give one to a crystal that really has none."], "caution": "Some of these results are doubtful; see the notes after them.", "structure": {"cell": {"a": 8.344}, "sites": [["Ba", "8c", 0.25, 0.25, 0.25], ["Mg", "4a", 0, 0, 0], ["Pu", "4b", 0.5, 0.5, 0.5], ["O", "24e", 0.2528, 0, 0]], "relaxed_in": "r²SCAN", "starting_structure": "a calculated one from the Alexandria database"}, "values": {"refractive_index_at_long_wavelengths": 2.06, "electronic_permittivity": 4.22, "refractive_index_at_589_nm": 2.12, "abbe_number": null, "onset_of_direct_absorption_at_1_per_μm_eV": 2.87, "onset_above_band_gap_eV": 0.15, "onset_of_direct_absorption_at_10_per_μm_eV": 4.05, "direct_absorption_at_589_nm_per_μm": 0, "efficiency_of_an_ideal_solar_cell_0.5_μm_thick_by_direct_absorption_percent": 4.3}, "ground_state": {"method": "r²SCAN", "program": "dft", "energy_above_hull_meV_per_atom": 0, "magnetic_order": "antiferromagnetic", "kind_of_order_is_decided_in_this_method": false}, "notes_on_the_results": {"notes": ["Every transition is moved up by 1.94 eV, which makes the least direct gap 2.73 eV, as in HSE06. That is also its band gap, to within 0.02 eV.", "The transition across r²SCAN's least direct gap is forbidden or nearly so: its Kane energy 2|p|²/m is under 0.01 eV. No transition at that point up to 3.0 eV higher has a mean Kane energy of 1 eV.", "Some polarisation reaches 1 per μm at 2.83 eV, but from 3.08 to 3.40 eV none does, and only at 3.58 eV do they all. In between, the strongest absorption falls back to 0.00 per μm, at 3.20 eV.", "Up to 10 eV, the mean ε₂, smoothed by 0.1 eV, has 5 peaks, of which the lowest in energy and the most prominent are 0.23 at 3.0 eV, 2.1 at 4.7 eV, 4.3 at 6.4 eV and 5.0 at 7.7 eV.", "The mean index rises by 0.0554 from 656 to 486 nm, for an Abbe number of 20.2, which doesn't count, since the crystal absorbs at or near those wavelengths.", "Sunlight (AM1.5G) offers 3.8 mA/cm² above the band gap of 2.72 eV, of which a film 500 nm thick on a mirror, with no reflection at its front, absorbs 1.9. With only the radiative loss of a perfect absorber with that gap, a film's efficiency would be 4.3%. That is as uncertain as the absorption near the edge.", "The shift exceeds the gap that it corrects, so the strength of the absorption near the edge is uncertain. Where that absorption is strong, the index is uncertain too, even at long wavelengths. In a magnet one shift for all transitions is crude, and those within an ion's own shell, which colour many such crystals, are missing. Its magnetic order, with its orbitals, has less symmetry than the given structure, and so adds to any difference between polarisations. Domains, or warmth, would average that part out. With Pu, spin–orbit coupling could lower the edge by anything from almost nothing to about 1.2 eV, and no value from this spectrum is corrected for that. If p, d or f levels of Pu form a band edge, spin–orbit coupling mixes them, which can brighten a weak or forbidden transition, though not one that parity forbids, and can shrink the spread between polarisations. r²SCAN misplaces the f levels of Pu, so the transitions from or to them are unreliable.", "The order of its spins splits polarisations that the given structure makes alike, so the spread of the onsets is unsure, and the birefringence may owe something to that order.", "A weaker band lies below the main absorption, and the onset at 1 per μm may be either's.", "The remaining notes are on the crystal's structure and ground state.", "The ground state's moments on plutonium are the spins alone, without the orbital moments that spin–orbit coupling brings. The real moments on plutonium, and their order, may be quite different, or they may vanish.", "The magnetic order is undecided, since the lowest states are too close to rank with confidence.", "In its magnetic order, a distortion strains the crystal by up to 0.4%, which is averaged out in the structure that is given."]}, "run_times": {"this_property": ["HSE06 single point with band energies, 2 runs (20 atoms, 36 k-points, bands at 2 k-points, spin-polarised): 2.7 to 9.1 min each on 16 vCPUs.", "PBEsol+U single point, 2 runs (20 atoms, 16 k-points, spin-polarised): 9 to 15 s each on 4 vCPUs (AMD EPYC).", "PBEsol+U search for the lowest filling of the orbitals (20 atoms, 16 k-points, spin-polarised, light settings): 2.4 min on 4 vCPUs (AMD EPYC).", "r²SCAN single point with independent-particle optics, 2 runs (20 atoms, 196 k-points, spin-polarised): 29 s (1 k-point for the optics, 71 empty bands) and 13 min (106 empty bands, k·p interpolation between the k-points) on 16 vCPUs (AMD EPYC).", "Together these used 7.0 vCPU-hours."]}}